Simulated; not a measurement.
{"formula": "Sr3TeSe2", "space_group": "P-3m1", "property": "lattice thermal conductivity", "of": {"temperature_K": 600}, "method": {"name": "the phonons' Boltzmann equation with three-phonon, four-phonon and isotope scattering, and wave-like tunnelling between branches, on forces from r²SCAN+rVV10", "program": "The DFT code, phono3py 4.13 and FourPhonon 1.3, with our own scripts for the force constants", "known_error": "In our test of r²SCAN near 300 K on 44 crystals that are bonded in three dimensions, it lay typically 13% above single crystals' measured values and 50% above polycrystals', and one in ten was off by a factor of 2."}, "notes": ["Te and Se are ordered here on sites with like surroundings, over which a real sample may mix them at random. The conductivity is the ordered model's. Scattering by disorder is left out, so the disordered alloy's may be several times lower, above all where it mixes unlike masses.", "The conductivity is a mean over directions, for the perfect lattice as it is at 0 K, whether or not that survives to this temperature.", "The force constants were fitted to the forces in 124 randomly displaced supercells, with Born charges found by perturbation theory with r²SCAN.", "The strongest bonds set the cubic forces' share, which says little of a loosely held atom.", "The carriers' medians are weighted by the heat that each mode carries, and that of the free path needn't be the product of the other two. These medians follow whichever modes still carry the heat, so more scattering can raise them.", "Branches are counted from the lowest at each wavevector.", "The phonons' mesh has 2,023 wavevectors, and a listed mode's share of the heat is that of all its equivalent wavevectors together. The modes nearest Γ also stand for the longer waves that the mesh misses, so their shares, and those of the lowest frequencies, depend on the mesh. The four-phonon rates are sampled at random, so the lifetime and share of a mode that is scattered mostly that way can be far off.", "Tunnelling between branches is in the conductivity, and is left out of the shares of the heat and of the medians.", "An element's sites are numbered in the order in which the structure lists them.", "Wavevectors q are in the reciprocal axes of the conventional cell.", "The values leave out spin–orbit coupling.", "The remaining notes are on the crystal's structure and ground state.", "The gap in r²SCAN+rVV10 is typically 20 to 30% too narrow, by our tests.", "With spin–orbit coupling a gap in r²SCAN+rVV10 is usually too narrow, so it needn't be nearer the real one than the gap without."], "values": {"conductivity_W_per_m_K": 3.6, "conductivity_by_axis_W_per_m_K": {"a": 3.6, "b": 3.6, "c": 3.7}, "isotopically_pure_conductivity_W_per_m_K": 3.7, "conductivity_in_100_nm_grains_W_per_m_K": 2.9, "frequency_below_which_heat_is_carried_in_100_nm_grains_cm-1": {"50%": 71, "90%": 118}, "percent_of_heat_by_the_lowest_three_branches_in_100_nm_grains": 47, "lattice_thermal_diffusivity_mm2_per_s": 2.9, "isochoric_heat_capacity_MJ_per_m3_K": 1.27, "heat_carriers": {"median_free_path_nm": 13, "median_speed_km_per_s": 2.0, "median_lifetime_ps": 6.3, "percent_of_heat_capacity_that_carries_half_the_heat": 5.9}, "frequency_below_which_heat_is_carried_cm-1": {"50%": 64, "90%": 114}, "percent_of_heat_by_frequency_cm-1": {"0 to 20": 10, "20 to 40": 18, "40 to 60": 19, "60 to 80": 19, "80 to 100": 16, "100 to 120": 11, "120 to 140": 4, "over 140": 3}, "percent_of_heat_by_branch": {"1": 23, "2": 16, "3": 15, "4": 8, "5": 10, "6": 7, "7 to 18": 21}, "modes_that_carry_the_most_heat": [{"branch": 2, "at": "q = (1/17, 0, 1/7)", "equivalent_wavevectors": 6, "frequency_cm-1": 14, "speed_km_per_s": 2.0, "lifetime_ps": 160, "percent_of_heat": 2.0}, {"branch": 1, "at": "q = (1/17, 0, 1/7)", "equivalent_wavevectors": 6, "frequency_cm-1": 14, "speed_km_per_s": 2.0, "lifetime_ps": 160, "percent_of_heat": 2.0}, {"branch": 1, "at": "q = (1/17, 1/17, 0)", "equivalent_wavevectors": 6, "frequency_cm-1": 18, "speed_km_per_s": 2.1, "lifetime_ps": 140, "percent_of_heat": 1.5}, {"branch": 3, "at": "q = (0, 0, 1/7)", "equivalent_wavevectors": 2, "frequency_cm-1": 17, "speed_km_per_s": 3.9, "lifetime_ps": 90, "percent_of_heat": 1.5}, {"branch": 3, "at": "q = (1/17, 0, 0)", "equivalent_wavevectors": 6, "frequency_cm-1": 21, "speed_km_per_s": 4.3, "lifetime_ps": 16, "percent_of_heat": 1.1}, {"branch": 1, "at": "q = (2/17, 1/17, 1/7)", "equivalent_wavevectors": 12, "frequency_cm-1": 28, "speed_km_per_s": 1.9, "lifetime_ps": 54, "percent_of_heat": 0.9}, {"branch": 3, "at": "q = (0, 1/17, 1/7)", "equivalent_wavevectors": 6, "frequency_cm-1": 27, "speed_km_per_s": 4.0, "lifetime_ps": 18, "percent_of_heat": 0.8}, {"branch": 1, "at": "q = (1/17, 1/17, 2/7)", "equivalent_wavevectors": 12, "frequency_cm-1": 25, "speed_km_per_s": 2.0, "lifetime_ps": 44, "percent_of_heat": 0.8}], "heat_capacity_weighted_anharmonic_linewidth_percent_of_frequency": 2.1, "that_linewidth_without_four_phonon_scattering_percent": 1.0, "cubic_forces_at_classical_thermal_displacements_percent_of_harmonic": 28, "four_phonon_percent_of_heat_carrying_phonons_scattering": 23, "tunnelling_percent_of_conductivity": 5}, "structure": {"cell": {"a": 4.51, "c": 11.07}, "sites": [["Sr", "1a", 0, 0, 0], ["Sr", "2d", "1/3", "2/3", 0.3195], ["Te", "1b", 0, 0, 0.5], ["Se", "2d", "1/3", "2/3", 0.8403]], "relaxed_in": "r²SCAN+rVV10", "starting_structure": "a calculated one from the Open Quantum Materials Database"}, "ground_state": {"method": "r²SCAN+rVV10", "program": "dft", "energy_above_hull_meV_per_atom": 15, "magnetic_order": "none"}, "notes_on_the_results": {"notes": ["The conductivity would be 54% higher without four-phonon scattering, and 4% lower in the relaxation-time approximation. The rise without four-phonon scattering is more than those collisions' share suggests, partly since it rests on modes with little other scattering, which are sampled coarsely.", "Our own correction for the longest sound waves, which phono3py's mesh samples poorly, gives 4% of the conductivity.", "The grains' walls are taken to scatter every phonon. The conductivity in grains includes 0.20 W/(m K) of tunnelling, which was calculated again with the walls' scattering added to the modes' widths.", "Tunnelling isn't calculated again for the mean values without four-phonon scattering and with one isotope of each element, but is held at 0.20 W/(m K).", "By the fitted force constants, the lowest optical mode at Γ is 73 cm⁻¹, moving the atoms mostly perpendicular to c, with 47% of its kinetic energy on Sr (38% on Sr1), 37% on Te and 16% on Se; and the lowest mode of the waves that double the cell, at A, is 39 cm⁻¹, moving the atoms mostly perpendicular to c, with 45% of its kinetic energy on Te, 44% on Sr (44% on Sr2) and 11% on Se. Under 40 cm⁻¹ the fit can be off by tens of cm⁻¹, and can hide a weak instability. A mode can be low because its atoms are heavy, so these shares needn't show which atom is held most loosely.", "A separate calculation of its harmonic spectrum, by frozen waves, found no imaginary mode at its own wavevectors."]}, "run_times": {"this_property": ["Drawing of randomly displaced supercells: 1 s on 4 vCPUs (AMD EPYC).", "r²SCAN+rVV10 single point, 86 runs: from 8 s (24 atoms, 12 k-points) to 19 s (30 atoms, 20 k-points) on 16 vCPUs, summing to 16 min.", "r²SCAN+rVV10 single point, 42 runs: from 16 s (18 atoms, 16 k-points) to 23 s (18 atoms, 18 k-points) on 4 vCPUs (AMD EPYC), summing to 14 min.", "r²SCAN DFPT permittivity and Born charges with their ground state (6 atoms, 72 k-points, further k-points of its own for the field's response): 45 s on 4 vCPUs (AMD EPYC).", "phono3py and FourPhonon, phonon Boltzmann transport with three-phonon scattering and randomly sampled four-phonon processes, after a fit of force constants to given forces (6 atoms, 2,023 three-phonon q-points): 3.1 min on 16 vCPUs (AMD EPYC).", "Together these used 6.1 vCPU-hours."]}}